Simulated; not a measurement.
{"formula": "MoS2", "space_group": "R3m", "property": "Seebeck coefficient against doping and temperature", "of": {"carriers": "holes"}, "method": {"name": "Boltzmann equation at a constant relaxation time, on r²SCAN's bands with spin–orbit coupling and without rVV10", "program": "The DFT code and BoltzTraP2 26.3.1", "known_error": "In our only tests with gaps over 1 eV in r²SCAN, on three oxides and TiCoSb, whose gaps reach 2.2 eV, it fell short of all 14 measured coefficients, typically by a third."}, "notes": ["BoltzTraP2 interpolated the bands from 433 k-points that symmetry leaves distinct, and misses further points near the edges by about 1 meV.", "Each mass is that of one parabolic band with as many holes and the same conductivity or Seebeck coefficient. Those are of the holes alone, and count the undoped crystal's own among them.", "The values without an axis are for grains of all orientations side by side.", "While one sign of carrier conducts, the coefficient depends on how the relaxation time changes with energy, and not on its length. The second set of values has scattering in proportion to the density of states, which in doped crystals missed measurements by more, nearly always falling short, and sometimes had the wrong sign.", "Doping only moves the Fermi level in the static crystal's bands, which is crude at 10²¹ per cm³. Phonon drag and polarons are left out, and whether the crystal can be so doped or so heated isn't calculated."], "caution": "Some of these results are doubtful; see the notes after them.", "values": {"net_doping_per_cm3": [1e+18, 1e+19, 1e+20, 1e+21], "seebeck_coefficient_microvolt_per_K": {"300 K": [456, 261, 98, 25], "600 K": [546, 349, 165, 51], "900 K": [438, 400, 213, 77]}, "seebeck_coefficient_with_scattering_by_density_of_states_microvolt_per_K": {"300 K": [406, 216, 68, 14], "600 K": [497, 302, 124, 25], "900 K": [522, 352, 166, 34]}, "seebeck_coefficient_by_axis_microvolt_per_K": {"a": {"300 K": [456, 262, 98, 24], "600 K": [546, 349, 165, 48], "900 K": [424, 400, 212, 75]}, "c": {"300 K": [455, 261, 97, 29], "600 K": [545, 348, 164, 57], "900 K": [476, 401, 213, 81]}}, "conductivity_over_relaxation_time_1e18_per_ohm_m_s": {"300 K": [0.038, 0.37, 3.7, 33], "600 K": [0.037, 0.37, 3.6, 33], "900 K": [0.045, 0.36, 3.5, 32]}, "conductivity_over_relaxation_time_by_axis_1e18_per_ohm_m_s": {"a": {"300 K": [0.04, 0.4, 3.9, 35], "600 K": [0.039, 0.39, 3.9, 35], "900 K": [0.049, 0.39, 3.8, 34]}, "c": {"300 K": [0.032, 0.32, 3.1, 28], "600 K": [0.031, 0.31, 3.1, 28], "900 K": [0.038, 0.31, 3.0, 28]}}, "undoped_seebeck_coefficient_microvolt_per_K": {"600 K": -70, "900 K": -33}, "undoped_seebeck_coefficient_with_scattering_by_density_of_states_microvolt_per_K": {"600 K": 729, "900 K": 509}, "undoped_seebeck_coefficient_by_axis_microvolt_per_K": {"a": {"600 K": -145, "900 K": -70}, "c": {"600 K": 186, "900 K": 81}}, "undoped_conductivity_over_relaxation_time_1e18_per_ohm_m_s": {"600 K": 0.00058, "900 K": 0.027}, "undoped_conductivity_over_relaxation_time_by_axis_1e18_per_ohm_m_s": {"a": {"600 K": 0.00068, "900 K": 0.031}, "c": {"600 K": 0.0004, "900 K": 0.02}}, "undoped_carriers_of_each_sign_per_cm3": {"600 K": 8100000000000000.0, "900 K": 4.1e+17}, "fermi_level_below_the_valence_band_top_eV": {"300 K": [-0.07, -0.01, 0.1, 0.45], "600 K": [-0.2, -0.08, 0.08, 0.44], "900 K": [-0.34, -0.17, 0.04, 0.43]}, "conductivity_mass_in_electron_masses": {"300 K": [0.75, 0.75, 0.77, 0.87], "600 K": [0.77, 0.77, 0.78, 0.87], "900 K": [0.79, 0.79, 0.8, 0.87]}, "seebeck_mass_in_electron_masses": {"300 K": [0.74, 0.75, 0.75, 0.84], "600 K": [0.75, 0.75, 0.76, 0.85], "900 K": [0.76, 0.76, 0.77, 0.89]}, "highest_power_factor_over_relaxation_time_1e10_W_per_m_K2_s": {"300 K": 3.6, "600 K": 10, "900 K": 19}, "doping_at_that_power_factor_per_cm3": {"300 K": 6e+19, "600 K": 2e+20, "900 K": 1e+21}, "seebeck_coefficient_at_that_power_factor_microvolt_per_K": {"300 K": 130, "600 K": 131, "900 K": 77}, "with_a_coefficient_of_at_least_100_microvolt_per_K": {"highest_power_factor_over_relaxation_time_1e10_W_per_m_K2_s": {"900 K": 19}, "doping_at_that_power_factor_per_cm3": {"900 K": 4e+20}, "seebeck_coefficient_at_that_power_factor_microvolt_per_K": {"900 K": 122}}, "gap_of_these_bands_eV": 1.01}, "structure": {"cell": {"a": 3.175, "c": 18.585}, "sites": [["Mo", "3a", 0, 0, 0], ["S", "3a", 0, 0, 0.2497], ["S", "3a", 0, 0, 0.417]], "relaxed_in": "r²SCAN+rVV10", "starting_structure": "a measured one from the Crystallography Open Database"}, "ground_state": {"method": "r²SCAN+rVV10", "program": "dft", "energy_above_hull_meV_per_atom": 0, "magnetic_order": "none"}, "notes_on_the_results": {"notes": ["The undoped crystal's own electrons and holes change the coefficient by 10 μV/K or more up to 10¹⁸ per cm³ at 900 K, and the second set's often at heavier doping and lower temperature too. Those values hang on the gap, and on giving electrons and holes the same relaxation time. r²SCAN usually makes a gap too narrow. HSE06 gives these bands a gap of 1.41 eV.", "The bands have a gap of 1.01 eV, against a gap of 1.03 eV without spin–orbit coupling.", "Within 0.3 eV of their top, the valence bands have maxima at the zone-boundary point k = (0, 0, 1.5) (one valley). Here k is in the reciprocal axes of the conventional cell. Valleys with a barrier of under 15 meV between them count as one.", "The undoped values hang on the gap, and the coefficient above all on the assumption that electrons and holes have the same relaxation time. At 600 and 900 K the two sets disagree even in its sign, so the bands alone don't settle it. At 600 K they hold only for a perfect crystal, since a real one's defects can outnumber so few carriers. At 600 K the coefficient can be tens of μV/K off, since the sums count no state over 18 kT from the Fermi level. At 300 K the gap is too wide for the sums to give them.", "The highest power factor is sought among the dopings of 10¹⁷ to 10²¹ per cm³ that give the coefficient the carriers' own sign, and leave the Fermi level within 0.5 eV of the gap. At 900 K it is still rising at one of those limits. At 900 K its coefficient is under 100 μV/K in size, so the carriers' own conduction of heat would leave a poor thermoelectric.", "The remaining notes are on the crystal's structure and ground state.", "At its size, the gap in r²SCAN+rVV10 is typically 20 to 40% too narrow, by our tests, and can be under half the real one."]}, "run_times": {"this_property": ["r²SCAN single point, 2 runs (3 atoms): 2 s (196 k-points) and 5 s (722 k-points) on 4 vCPUs (Intel Xeon).", "r²SCAN single point with band energies, 2 runs (3 atoms, 196 k-points): 3 s (bands at 38 k-points) and 8 s (bands at 151 k-points) on 4 vCPUs.", "r²SCAN+SOC single point with band energies, 3 runs (3 atoms, 196 k-points): from 9 s (bands at 80 k-points) to 39 s (bands at 218 k-points) on 4 vCPUs (AMD EPYC), summing to 61 s.", "BoltzTraP2, band interpolation and Boltzmann transport (3 atoms, 10 bands, 433 irreducible k-points): 11 s on 4 vCPUs (AMD EPYC).", "BoltzTraP2, band interpolation and search for valleys (3 atoms, 10 bands, 433 irreducible k-points): 6 s on 4 vCPUs (AMD EPYC).", "Together these used 6.4 vCPU-minutes."]}}